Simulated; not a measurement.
{"formula": "Rb2TeCl2F4", "space_group": "I4/mmm", "property": "Bader charges", "method": {"name": "r²SCAN+rVV10, with Bader's analysis of the density", "program": "our DFT code", "known_error": "In our tests on over 100 crystals, our DFT code's and VASP's mean charges of an element differed by 0.01 e in the median, and by about 0.3 e at most, in perchlorates, where our DFT code's match a calculation with all the electrons."}, "notes": ["A Bader charge is not an oxidation state: in a salt it's usually smaller, and in an alloy it also counts how the atoms share the space.", "Our own script averages the atoms' charges, and gives any maximum of the density on a bond between two like atoms of a non-metal or metalloid to those atoms.", "The values leave out spin–orbit coupling.", "The remaining notes are on the crystal's structure and ground state.", "The gap of a halide in r²SCAN+rVV10 is typically 25 to 35% too narrow, by our tests.", "With spin–orbit coupling a gap in r²SCAN+rVV10 is usually too narrow, so it needn't be nearer the real one than the gap without."], "values": {"mean_charges_e": {"Rb": 0.91, "Te": 2.47, "Cl": -0.63, "F": -0.76}, "mean_basin_volumes_Å3": {"Rb": 28.0, "Te": 14.5, "Cl": 37.4, "F": 17.5}}, "structure": {"cell": {"a": 7.095, "c": 9.332}, "sites": [["Rb", "4d", 0, 0.5, 0.25], ["Te", "2a", 0, 0, 0], ["Cl", "4e", 0, 0, 0.2793], ["F", "8i", 0.2897, 0, 0]], "relaxed_in": "r²SCAN+rVV10", "starting_structure": "a calculated one, made by putting other elements into a structure from the Materials Project or the Crystallography Open Database and relaxing it with the learned potential PET-OMat"}, "ground_state": {"method": "r²SCAN+rVV10", "program": "our DFT code", "energy_above_hull_meV_per_atom": 88, "magnetic_order": "none"}, "notes_on_the_results": {"notes": ["The basins leave out 8% of the cell, where the density is under 0.001 electrons per bohr³."]}, "run_times": {"this_property": ["Our DFT code, r²SCAN+rVV10 single point with Bader charges (9 atoms, 192 k-points): 26 s on 4 vCPUs (Intel Xeon)."]}}